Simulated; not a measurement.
{"formula": "SrMgIn6", "space_group": "Amm2", "property": "plasma frequency and Fermi velocity", "method": {"name": "r²SCAN", "program": "The DFT code and BoltzTraP2 26.3.1", "known_error": "In our tests on 28 metals, its plasma frequencies missed the measured ones by 13% in the median and were mostly too high, most of all in the magnets Fe and FeSn, at 1.7 and 2.6 times the measured."}, "notes": ["BoltzTraP2 interpolated the bands from 1116 irreducible k-points. The sums over the Fermi surface are at 300 K, without spin–orbit coupling. The plasma frequency is Drude's, unscreened. All electrons are taken to have one mean free path λ, which isn't calculated. Correlations that make electrons heavier are left out."], "values": {"plasma_frequency_eV": 4.87, "rms_fermi_velocity_1e5_m_per_s": 7.04, "resistivity_times_mean_free_path_1e-16_ohm_m2": 16.2, "lowest_plasma_frequency_eV": 4.43, "highest_plasma_frequency_eV": 5.32, "resistivity_times_mean_free_path_along_best_axis_1e-16_ohm_m2": 15.2, "resistivity_times_mean_free_path_along_worst_axis_1e-16_ohm_m2": 18.2}, "structure": {"cell": {"a": 4.645, "b": 7.65, "c": 12.452}, "sites": [["Sr", "2a", 0, 0, 0], ["Mg", "2b", 0.5, 0, 0.2405], ["In", "2a", 0, 0, 0.4489], ["In", "2b", 0.5, 0, 0.8013], ["In", "4d", 0, 0.2513, 0.7531], ["In", "4e", 0.5, 0.1945, 0.5768]], "relaxed_in": "r²SCAN", "starting_structure": "a calculated one from the Alexandria database"}, "ground_state": {"method": "r²SCAN", "program": "dft", "energy_above_hull_meV_per_atom": 85, "magnetic_order": "none"}, "notes_on_the_results": {"notes": ["The plasma frequency is 5.32 eV along a, 4.82 along c and 4.43 along b, with a root mean square of 4.87. On their own k-mesh, these sums have 0.51 states per eV and atom at the Fermi level.", "The resistivity times λ is 15.2 × 10⁻¹⁶ Ω m² along c, 15.7 along a and 18.2 along b, with a harmonic mean of 16.2."]}, "run_times": {"this_property": ["r²SCAN single point with band energies (8 atoms, 224 k-points, bands at 69 k-points): 28 s on 4 vCPUs (AMD EPYC).", "r²SCAN single point with band energies, 6 runs (8 atoms, 224 k-points): from 11 s (bands at 168 k-points) to 44 s (bands at 1,116 k-points) on 16 vCPUs (AMD EPYC), summing to 2.1 min.", "BoltzTraP2, band interpolation and Boltzmann transport, 4 runs (8 atoms, 5 bands): from 7 s (69 irreducible k-points) to 12 s (1,116 irreducible k-points) on 4 vCPUs (AMD EPYC), summing to 35 s.", "Together these used 38 vCPU-minutes."]}}